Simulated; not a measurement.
{"material": "amorphous C₇₃H₂₇ at 2.521 g/cm³", "nominal_atomic_percent": {"C": 73.0, "H": 27.0}, "how_its_cells_were_made": "Learned potentials (NEPs) cooled 6 melts of about 126 atoms (starting temperature 4000 K) at 35 to 560 K/ps, at the stated density. Of several coolings of each, the amorphous one of lowest energy was annealed by the learned potential PET-MAD. The amorphous ones were 5 from NEP89. VASP, in r²SCAN+rVV10 without spin, then relaxed each glass's atoms at 0 K. Springs hindered gas molecules from forming while it was hot. The density is an input. So fast a quench leaves far more dangling bonds than a real film has, and the composition may really crystallise or unmix.", "remarks": ["Some of these results are doubtful; see the notes after them."], "cell": "Number 2 of 5. One cell's values scatter about the glass's.", "atoms_in_the_cell": {"C": 92, "H": 34}, "structure": {"method": "A learned potential's quench, last relaxed in r²SCAN+rVV10 by our DFT code.", "cubic_cell_side_angstrom": 9.087, "positions_angstrom": {"C": [[4.36, 5.63, 8.89], [3.95, 4.13, 8.6], [1.6, 6.48, 3.57], [8.67, 8.21, 8.93], [7.54, 8.58, 3.28], [5.69, 3.45, 7.01], [7.34, 1.74, 4.45], [6.28, 4.01, 0.45], [8.18, 0.46, 4.27], [4.62, 0.94, 7.9], [3.59, 3.03, 2.05], [5.07, 6.22, 7.67], [8.44, 3.63, 1.47], [5.36, 3.4, 8.47], [1.14, 8.26, 1.82], [0.73, 2.73, 5.2], [1.59, 5.25, 7.53], [6.47, 6.52, 0.71], [7.5, 3.08, 2.36], [7.12, 5.43, 4.45], [3.23, 6.74, 0.27], [2.97, 3.28, 4.49], [4.56, 3.58, 6.25], [7.95, 0.13, 1.98], [1.53, 2.7, 7.97], [5.34, 3.11, 3.94], [8.24, 6.43, 4.51], [1.57, 6.85, 5.02], [0.35, 1.93, 7.5], [8.58, 4.25, 8.32], [3.44, 3.95, 7.13], [1.08, 6.57, 7.67], [2.49, 2.82, 6.86], [6.11, 8.41, 3.71], [7.93, 4.34, 7.02], [6.6, 5.51, 3.03], [7.27, 0.99, 0.96], [7.59, 2.11, 5.92], [3.86, 0.22, 5.59], [5.29, 5.04, 2.4], [4.95, 0.4, 6.56], [5.37, 1.88, 8.73], [1.25, 3.17, 2.86], [7.99, 2.64, 3.52], [0.54, 7.14, 2.71], [5.54, 5.38, 0.88], [7.01, 3.26, 6.61], [1.01, 4.17, 8.41], [5.02, 3.52, 2.5], [1.99, 3.07, 5.49], [4.97, 8.42, 1.26], [8.41, 7.37, 3.52], [1.58, 4.32, 0.73], [2.94, 3.56, 0.67], [3.45, 0.39, 8.43], [4.28, 3.39, 4.9], [3.99, 0.3, 4.17], [2.64, 8.6, 7.63], [2.89, 6.93, 3.0], [2.37, 2.32, 0.07], [6.03, 7.87, 5.13], [2.68, 8.19, 2.2], [2.83, 6.12, 5.65], [7.11, 8.65, 7.24], [6.08, 8.74, 6.3], [2.63, 5.14, 6.74], [1.93, 7.5, 8.47], [0.24, 6.3, 5.51], [4.97, 0.72, 1.94], [3.74, 7.86, 1.13], [6.15, 3.01, 1.66], [0.7, 3.63, 1.68], [0.42, 0.89, 3.6], [0.84, 8.03, 0.35], [2.6, 3.25, 3.14], [3.57, 1.37, 1.89], [7.79, 4.07, 0.29], [8.29, 7.97, 7.51], [9.02, 2.14, 6.24], [2.69, 8.76, 6.25], [5.9, 1.6, 1.06], [0.34, 2.52, 3.79], [5.87, 1.72, 4.23], [5.29, 0.56, 3.48], [1.64, 8.39, 5.26], [6.25, 7.83, 0.81], [2.9, 0.32, 3.15], [1.72, 0.41, 4.15], [0.01, 6.96, 6.91], [0.33, 0.46, 2.15], [2.95, 1.2, 0.5], [7.52, 8.64, 0.7]], "H": [[6.33, 5.45, 5.21], [7.5, 6.26, 0.45], [5.12, 7.28, 5.19], [3.52, 6.9, 5.95], [0.71, 8.65, 5.76], [0.17, 6.38, 2.01], [6.16, 3.74, 4.24], [0.49, 5.26, 5.68], [2.62, 6.18, 0.94], [7.41, 5.29, 6.94], [8.31, 9.07, 5.23], [8.69, 4.32, 6.26], [0.65, 1.23, 1.46], [7.16, 1.28, 6.45], [1.52, 5.36, 1.02], [7.44, 5.18, 2.42], [3.65, 7.12, 3.75], [4.51, 5.59, 2.89], [6.86, 7.22, 5.29], [7.64, 4.47, 4.58], [7.96, 1.66, 0.5], [6.6, 6.55, 2.79], [6.15, 6.13, 7.72], [2.04, 1.21, 4.79], [1.5, 5.4, 3.52], [4.78, 5.78, 6.73], [5.5, 1.57, 5.23], [8.77, 1.47, 8.2], [5.61, 7.67, 3.1], [3.35, 5.59, 4.86], [3.24, 6.13, 2.38], [4.88, 7.29, 7.62], [6.85, 0.22, 8.05], [3.04, 1.89, 6.81]]}}, "density": {"method": "It's an input.", "g_per_cm3": 2.52}, "pressure": {"method": "The static pressure at that density, in r²SCAN+rVV10 by our DFT code.", "known_error": "It was within 1.5 GPa of VASP's in 19 films. It depends on the quench, and isn't a prediction of a deposited film's stress.", "caution": "Some of these results are doubtful; see the notes after them.", "gpa": 12.6, "notes_on_the_results": {"caution": ["At this density the quenched network is strongly compressed, so the values below aren't those of a film that is free of stress."]}}, "thermal_conductivity": {"method": "Calculated by the harmonic theory of Allen and Feldman, in r²SCAN+rVV10 without spin, by our plane-wave PAW DFT code. That relaxed the cell's atoms again at its volume, to 0.003 eV/Å, and found its force constants by perturbation theory, at 500 eV and the k-point (¼, ¼, ¼). They were interpolated to 4×4×4 wavevectors. The long-ranged forces of the Born charges are left out in this cell, where the filled and empty levels at that k-point, which may be a defect's, lie within 0.5 eV, and the levels there are smeared by 0.05 eV. A mode's diffusivity sums its couplings to the others by the heat flux, and we gave that sum's delta function a Gaussian's standard deviation of 2.7 meV, which is four spacings of the lower half of the modes. The modes have Bose–Einstein statistics, and the structure is frozen at every temperature. Anharmonicity, the long free paths of sound waves, any electrons' heat and a film's interfaces are left out.", "known_error": "It failed its check, and can read far too low. For 17 films of silicon nitride, silicon and carbon at room temperature, it gave a median 0.7 of the measured value, and 0.4 to 1.0 for eight in ten. It told them apart no better than one constant does. Hydrogenated silicon came out at a third of the measured value, and a bulk diamond-like carbon at under a tenth. Three carbon films read 0.8 to 1.5 at room temperature, and 0.4 to 0.9 at 100 K.", "cautions": ["Some of these results are doubtful; see the notes after them."], "at_300_k_w_per_m_k": 1.7, "along_x_y_and_z_at_300_k_w_per_m_k": [2.06, 1.05, 1.99], "by_temperature_w_per_m_k": {"100 K": 0.418, "150 K": 0.768, "200 K": 1.12, "250 K": 1.43, "300 K": 1.7, "400 K": 2.12, "500 K": 2.4, "600 K": 2.59}, "notes_on_the_results": {"cautions": ["In this cell, halving or doubling the Gaussian changes the value at 300 K by 11%.", "In this cell, halving or doubling the Gaussian changes the value at 100 K by 33%."]}}, "notes_on_the_results": {"remarks": ["1 of the 6 melts ended with crystallites or stacked layers, and is left out."]}, "run_times": ["r²SCAN+rVV10 relaxation, perturbation theory and Allen–Feldman sums in our DFT code (126 atoms): 387 s on 16 vCPUs (AMD EPYC)."]}